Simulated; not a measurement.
{"formula": "BiMnSe2Br", "space_group": "Pnma", "property": "phonon spectrum", "method": {"name": "harmonic phonons by finite displacements in r²SCAN+rVV10", "program": "The DFT code for the forces and phonopy 4.13 for the interpolation, with our own scripts for the force constants and sums", "known_error": "In our tests of r²SCAN on magnetic insulators, mostly with a U, the highest optical frequency at Γ, without any longitudinal shift, was typically 1% from the measured one and at worst 35% (17 crystals), and the entropy, which lacks the spins' part, up to 22% too low (4)."}, "notes": ["The force constants are from frozen waves at 8 distinct wavevectors, on a superlattice that is at least 8 Å across.", "Its magnetic state has less symmetry than its space group, as has any distortion that comes with it, which can split modes, and where it makes two kinds of one named point, the softer is listed.", "The LO–TO splitting is from Born charges and ε∞ found by perturbation theory with PBEsol+U, on the crystal as relaxed in PBEsol+U, with a U of 3.9 eV on Mn, so the longitudinal modes and the highest frequency are less sure than the rest.", "The optical frequencies at Γ are without the shift of the longitudinal modes.", "The sums over the modes are given whether or not the crystal survives to each temperature, and leave out anharmonicity, thermal expansion and the spins' part.", "An instability between the calculated wavevectors could be missed, as could a weak one to a uniform strain.", "The Debye temperature is that of a Debye spectrum with the same mean frequency, and can lie far from the usual one, which rests on the sound waves.", "Wavevectors q are in the reciprocal axes of the conventional cell.", "The vibrations are calculated without spin–orbit coupling, which can shift them with such heavy atoms.", "The remaining notes are on the crystal's structure and ground state.", "Without spin–orbit coupling, the gap in r²SCAN+rVV10 of a compound of Pb, Bi or Po can be far wider than the real one, as it is in PbTe and Bi₂Te₃.", "With spin–orbit coupling a gap in r²SCAN+rVV10 is usually too narrow, so it needn't be nearer the real one than the gap without.", "r²SCAN+rVV10 can choose the wrong magnetic order, or give one to a crystal that really has none."], "caution": "Some of these results are doubtful; see the notes after them.", "structure": {"cell": {"a": 9.868, "b": 4.022, "c": 12.853}, "sites": [["Bi", "4c", 0.1968, 0.25, 0.0318], ["Mn", "4c", 0.4943, 0.25, 0.76], ["Se", "4c", 0.2487, 0.25, 0.6792], ["Se", "4c", 0.445, 0.25, 0.3814], ["Br", "4c", 0.067, 0.25, 0.3897]], "relaxed_in": "r²SCAN+rVV10", "starting_structure": "a calculated one from the Open Quantum Materials Database"}, "values": {"has_imaginary_modes": false, "highest_frequency_cm-1": 228, "optical_frequencies_at_gamma_cm-1": [33, 36, 37, 40, 41, 41, 42, 56, 58, 60, 62, 62, 65, 66, 67, 71, 80, 81, 88, 89, 89, 90, 92, 98, 101, 104, 108, 114, 118, 124, 124, 135, 136, 139, 139, 143, 144, 145, 145, 147, 150, 154, 158, 166, 166, 171, 174, 175, 181, 182, 188, 188, 195, 199, 204, 212, 212], "highest_longitudinal_frequency_at_gamma_cm-1": 228, "frequencies_at_zone_boundary_cm-1": {"q = (0, 0, 1/2)": [23, 23, 25, 25, 35, 35, 36, 36, 47, 47, 54, 54, 59, 59, 62, 62, 66, 66, 71, 71, 83, 83, 90, 90, 98, 98, 100, 100, 103, 103, 124, 124, 125, 125, 133, 133, 139, 139, 145, 145, 148, 148, 151, 151, 160, 160, 165, 165, 176, 176, 181, 181, 187, 187, 194, 194, 206, 206, 212, 212], "q = (1/2, 0, 0)": [25, 25, 28, 28, 37, 37, 38, 38, 46, 46, 58, 58, 60, 60, 64, 64, 72, 72, 76, 76, 79, 79, 88, 88, 92, 92, 106, 106, 115, 115, 121, 121, 122, 122, 136, 136, 136, 136, 143, 143, 144, 144, 149, 149, 150, 150, 159, 159, 168, 168, 179, 179, 186, 186, 199, 199, 207, 207, 218, 218], "q = (1/2, 0, 1/2)": [26, 26, 28, 28, 36, 36, 39, 39, 48, 48, 55, 55, 62, 62, 65, 65, 70, 70, 71, 71, 83, 83, 90, 90, 93, 93, 103, 103, 119, 119, 119, 119, 125, 125, 133, 133, 138, 138, 144, 144, 146, 146, 148, 148, 150, 150, 154, 154, 172, 172, 179, 179, 185, 185, 198, 198, 208, 208, 216, 216], "q = (1/2, 1/2, 1/2)": [41, 41, 41, 41, 52, 52, 52, 52, 68, 68, 68, 68, 73, 73, 73, 73, 79, 79, 80, 80, 91, 91, 91, 91, 106, 106, 106, 106, 124, 124, 125, 125, 130, 130, 130, 130, 136, 136, 136, 136, 155, 155, 155, 155, 157, 157, 157, 157, 167, 167, 167, 167, 186, 186, 186, 186, 201, 201, 202, 202], "q = (1/2, 1/2, 0)": [41, 41, 41, 41, 52, 52, 52, 52, 68, 68, 68, 68, 72, 72, 72, 72, 79, 79, 79, 79, 91, 91, 91, 91, 107, 107, 107, 107, 123, 123, 124, 124, 129, 129, 130, 130, 139, 139, 140, 140, 151, 151, 151, 151, 158, 158, 158, 158, 168, 168, 168, 168, 186, 186, 186, 186, 201, 201, 201, 201], "q = (0, 1/2, 0)": [42, 42, 43, 43, 51, 51, 53, 53, 67, 67, 67, 68, 71, 72, 74, 74, 77, 77, 80, 80, 85, 85, 90, 91, 94, 95, 108, 108, 121, 121, 125, 125, 127, 127, 134, 134, 137, 138, 150, 150, 150, 151, 153, 154, 160, 160, 164, 164, 170, 170, 172, 173, 180, 180, 184, 184, 188, 188, 207, 208], "q = (0, 1/2, 1/2)": [42, 42, 43, 43, 52, 52, 53, 53, 63, 63, 66, 66, 75, 75, 76, 76, 80, 80, 81, 81, 88, 88, 91, 91, 91, 91, 106, 106, 122, 122, 123, 123, 127, 127, 132, 132, 134, 134, 150, 150, 152, 152, 158, 158, 160, 160, 166, 166, 166, 166, 173, 173, 180, 180, 186, 186, 187, 187, 208, 208]}, "dispersion_cm-1": {"(ζ, 0, 0)": {"ζ = 0": [0, 0, 0, 33, 36, 37, 40, 41, 41, 43, 56, 58, 60, 61, 65, 66, 67, 67, 71, 80, 81, 88, 89, 89, 90, 92, 101, 104, 105, 108, 114, 118, 124, 124, 135, 136, 139, 139, 143, 144, 145, 147, 150, 150, 154, 158, 166, 166, 174, 175, 176, 181, 182, 188, 188, 199, 201, 204, 212, 228], "ζ = 1/4*": [14, 16, 26, 31, 36, 37, 37, 37, 44, 45, 56, 57, 59, 62, 66, 67, 68, 69, 72, 79, 80, 87, 88, 89, 91, 92, 105, 105, 107, 110, 115, 119, 123, 126, 135, 136, 139, 140, 141, 144, 145, 147, 149, 150, 153, 155, 158, 163, 168, 173, 177, 180, 187, 188, 192, 200, 203, 206, 211, 225], "ζ = 1/2": [25, 25, 28, 28, 37, 37, 38, 38, 46, 46, 58, 58, 60, 60, 64, 64, 72, 72, 76, 76, 79, 79, 88, 88, 92, 92, 106, 106, 115, 115, 121, 121, 122, 122, 136, 136, 136, 136, 143, 143, 144, 144, 149, 149, 150, 150, 159, 159, 168, 168, 179, 179, 186, 186, 199, 199, 207, 207, 218, 218]}, "(0, ζ, 0)": {"ζ = 0": [0, 0, 0, 33, 36, 37, 40, 41, 41, 42, 58, 60, 61, 61, 62, 65, 66, 67, 71, 80, 81, 89, 89, 90, 92, 98, 98, 101, 104, 108, 114, 124, 124, 135, 136, 139, 139, 143, 144, 145, 145, 147, 150, 154, 158, 166, 166, 171, 174, 175, 181, 182, 182, 188, 188, 195, 199, 204, 212, 212], "ζ = 1/4*": [18, 30, 31, 37, 41, 47, 52, 53, 54, 57, 60, 63, 63, 66, 70, 73, 77, 80, 81, 83, 86, 87, 92, 92, 93, 98, 109, 112, 114, 119, 119, 124, 130, 133, 134, 137, 138, 139, 145, 147, 148, 151, 154, 154, 156, 158, 161, 162, 170, 174, 178, 179, 181, 183, 185, 187, 188, 193, 208, 210], "ζ = 1/2": [42, 42, 43, 43, 51, 51, 53, 53, 67, 67, 67, 68, 71, 72, 74, 74, 77, 77, 80, 80, 85, 85, 90, 91, 94, 95, 108, 108, 121, 121, 125, 125, 127, 127, 134, 134, 137, 138, 150, 150, 150, 151, 153, 154, 160, 160, 164, 164, 170, 170, 172, 173, 180, 180, 184, 184, 188, 188, 207, 208]}, "(0, 0, ζ)": {"ζ = 0": [0, 0, 0, 33, 36, 37, 40, 41, 41, 42, 56, 58, 60, 61, 62, 65, 67, 68, 71, 80, 81, 88, 89, 89, 90, 94, 98, 101, 104, 108, 118, 122, 124, 125, 135, 136, 139, 143, 144, 145, 145, 147, 150, 154, 158, 161, 166, 170, 171, 175, 181, 181, 188, 188, 190, 195, 204, 206, 212, 212], "ζ = 1/4*": [12, 14, 19, 31, 34, 36, 37, 40, 44, 46, 55, 56, 59, 60, 63, 64, 67, 67, 69, 76, 81, 86, 89, 90, 95, 97, 99, 100, 103, 106, 121, 123, 125, 125, 134, 134, 139, 141, 145, 146, 146, 147, 150, 153, 159, 161, 164, 168, 174, 176, 181, 181, 187, 187, 192, 195, 204, 206, 212, 212], "ζ = 1/2": [23, 23, 25, 25, 35, 35, 36, 36, 47, 47, 54, 54, 59, 59, 62, 62, 66, 66, 71, 71, 83, 83, 90, 90, 98, 98, 100, 100, 103, 103, 124, 124, 125, 125, 133, 133, 139, 139, 145, 145, 148, 148, 151, 151, 160, 160, 165, 165, 176, 176, 181, 181, 187, 187, 194, 194, 206, 206, 212, 212]}}, "density_of_states": {"bin_width_cm-1": 20, "percent_of_modes": [1, 6, 10, 14, 11, 8, 14, 15, 9, 9, 5, 0]}, "mean_frequency_cm-1": 116, "mean_frequency_by_element_cm-1": {"Bi": 76, "Mn": 131, "Se": 139, "Br": 96}, "debye_temperature_of_the_mean_frequency_K": 222, "widest_gap_cm-1": 0, "zero_point_energy_meV_per_atom": 21.5, "vibrational_free_energy_meV_per_atom": {"50 K": 20, "100 K": 13, "200 K": -14, "298 K": -54, "600 K": -218, "1000 K": -496}, "vibrational_entropy_J_per_K_mol_atoms": {"50 K": 7.6, "100 K": 18.5, "200 K": 33.6, "298 K": 43.1, "600 K": 60.2, "1000 K": 72.9}, "isochoric_heat_capacity_J_per_K_mol_atoms": {"50 K": 11.7, "100 K": 19.5, "200 K": 23.3, "298 K": 24.2, "600 K": 24.8, "1000 K": 24.9}, "isochoric_specific_heat_at_298_K_J_per_g_K": 0.241, "mean_on_site_force_constant_N_per_m": {"Bi": 100, "Mn": 63, "Se": 99, "Br": 49}, "rms_displacement_along_one_axis_at_298_K_Å": null, "rms_displacement_along_one_axis_at_0_K_Å": null, "rms_displacement_by_axis_at_298_K_Å": null}, "ground_state": {"method": "r²SCAN+rVV10", "program": "dft", "energy_above_hull_meV_per_atom": 0, "magnetic_order": "antiferromagnetic"}, "notes_on_the_results": {"notes": ["No mode is imaginary at the wavevectors that were calculated. Between them the interpolation dips to 16i cm⁻¹ in a few modes, which is probably its own error.", "The zone's boundary is listed only where a wave doubles the cell. The softest mode there has 44% of its kinetic energy on Bi, 30% on Se, 16% on Br and 10% on Mn, and moves the atoms mostly along a.", "The spectrum has no gap wider than 6 cm⁻¹.", "The displacements are unsettled and may be far off, and the sums at 50 to 200 K are less sure than the rest, since they rest on the longest waves, which the interpolation makes too soft.", "The forces are those of its calculated antiferromagnetic order at 0 K.", "The dispersion's lines are in the reciprocal axes of the conventional cell, and run from Γ up to the wave that doubles the primitive cell. A point with * is interpolated, which is least sure for the lowest branches, and can make a real mode imaginary. At ζ = 0 the longitudinal modes have their shift for that direction. On a superlattice under 10 Å across, a low mode with * can be off by half or more, as one was in our test of HfVGe. The moments make some equivalent directions unlike. Each line is only one of those, and its indices don't say which. Here the interpolation may well make the lowest modes too soft.", "The remaining notes are on the crystal's structure and ground state.", "The ground state's band edges weren't searched for again with spin–orbit coupling, so its gap with that may be too wide."]}, "run_times": {"this_property": ["r²SCAN+rVV10 single point, 139 runs (spin-polarised): from 39 s (40 atoms, 24 k-points) to 4.0 min (80 atoms, 12 k-points) on 16 vCPUs, summing to 4.9 h.", "PBEsol+U single point, 2 runs (40 atoms, spin-polarised): 14 s (12 k-points) and 35 s (40 k-points) on 16 vCPUs (AMD EPYC).", "PBEsol+U relaxation (40 atoms, 12 k-points, spin-polarised, 7 steps): 36 s on 16 vCPUs (AMD EPYC).", "PBEsol+U single point with band energies, 3 runs (40 atoms, 40 k-points, spin-polarised): from 73 s (bands at 25 k-points) to 1.8 min (bands at 49 k-points) on 16 vCPUs (AMD EPYC), summing to 4.4 min.", "PBEsol+U DFPT permittivity and Born charges with their ground state (40 atoms, 24 k-points, 72-point k-mesh for the density and further k-points of its own for the field's response, spin-polarised): 23 min on 32 vCPUs (Intel Xeon).", "phonopy, phonon spectrum and thermal properties from given force constants (20 atoms): 5 s on 4 vCPUs (AMD EPYC).", "phonopy, phonon density of states from given force constants (20 atoms): 3 s on 4 vCPUs (AMD EPYC).", "phonopy, phonon dispersion from given force constants (20 atoms): 1 s on 4 vCPUs (AMD EPYC).", "Together these used 93 vCPU-hours."]}}